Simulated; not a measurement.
{"formula": "Ti6TaNb2", "space_group": "Ibam", "property": "orbital make-up of the electronic states", "method": {"name": "r²SCAN, with Löwdin's projections of the states", "program": "our DFT code", "known_error": "In our tests on 61 crystals, our DFT code and VASP agreed within 0.05 eV on a centre and 1 point on a share nine times in ten, but another choice of orbitals often changes a share by 10 to 60% of itself, and typically moves a centre by 0.1 eV, or by 0.3 for an early metal's d and 0.7 for a metal's p."}, "notes": ["Our DFT code projects the states on free atoms' orbitals, made orthogonal by Löwdin's method, and our own script averages over energy, so counts and shares are approximate.", "A shell's centre is the mean energy of the middle 80% of its filled states, over all its element's atoms, and its marks are the means around their 10% and 90% points. Its count includes its share of the bonds, so a formally empty shell has one too.", "Energies are from the Fermi level, and states are counted down to −17 eV. A shell may have gaps between its marks, so its centre is a mean and needn't be a level. Weight in a distant band can pull a mark far out, and the centre too.", "Densities of states are of both spins, and are converged to about 5%, except beside narrow peaks and in dips. Those at the Fermi level are averaged over about 0.1 eV, so beside a steep edge they take in its tail.", "The rest of the states lies in shells that aren't named, such as most elements' outer s, or in no orbital, as between the atoms. Most metals' empty p shells aren't projected on, so their neighbours' counts and shares take in part of that weight.", "These states are calculated without spin–orbit coupling, which would split Ta 5d."], "values": {"filled_shells": {"Ti 3d": {"electrons_per_atom": 2.9, "centre_eV": -1.47, "lower_mark_eV": -2.9, "upper_mark_eV": -0.3}, "Ta 5d": {"electrons_per_atom": 4.1, "centre_eV": -1.84, "lower_mark_eV": -3.0, "upper_mark_eV": -0.6}, "Nb 4d": {"electrons_per_atom": 4.4, "centre_eV": -1.86, "lower_mark_eV": -3.1, "upper_mark_eV": -0.5}}, "states_at_the_fermi_level_per_eV_per_atom": 0.99, "mean_states_per_eV_per_atom_in_ranges_from_the_fermi_level": {"−1.5 to 0 eV": 1.14, "−0.3 to 0 eV": 1.06, "0 to 0.3 eV": 0.84, "0 to 1.5 eV": 1.29}, "shares_at_the_fermi_level_percent": {"Ti 3d": 65, "Nb 4d": 17, "Ta 5d": 6, "the rest": 12}, "states_at_the_fermi_level_per_eV_per_atom_of_its_element": {"Ti 3d": 0.96, "Ta 5d": 0.5, "Nb 4d": 0.76}}, "structure": {"cell": {"a": 5.034, "b": 7.455, "c": 16.982}, "sites": [["Ti", "8h", 0, 0, 0.0855], ["Ti", "16k", 0.0821, 0.3232, 0.1673], ["Ta", "4a", 0, 0, 0.25], ["Nb", "8j", 0.0963, 0.6709, 0]], "relaxed_in": "r²SCAN", "starting_structure": "a calculated one from the Alexandria database"}, "ground_state": {"method": "r²SCAN", "program": "our DFT code", "energy_above_hull_meV_per_atom": 67, "magnetic_order": "none"}, "notes_on_the_results": {"notes": ["Within 1.5 eV of the Fermi level the density of states, per eV and atom and averaged over about 0.1 eV, is highest (1.87) at the upper end of that range. Within 1.5 eV of the Fermi level it is lowest (0.80) at +0.20 eV."]}, "run_times": {"this_property": ["Our DFT code, r²SCAN single point with density of states (18 atoms, 8×8×8 k-mesh, 14×14×14 k-mesh for the density of states): 2.4 min on 16 vCPUs (Intel Xeon)."]}}